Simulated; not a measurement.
{"formula": "LiScGeS3", "space_group": "P2_1/m", "property": "spin–orbit splittings at the band edges", "method": {"name": "r²SCAN with spin–orbit coupling", "program": "dft", "known_error": "In our tests on 11 semiconductors with no atom heavier than tellurium, r²SCAN's split-off energies were typically 5% under the measured ones (in Carrier and Wei, arXiv:cond-mat/0403409), while its gaps are usually too narrow, and its spin splittings have had only one test against measurement (Sakano et al., arXiv:1205.3005)."}, "notes": ["The bands, and so the gap, were made self-consistent with spin–orbit coupling, with no atom moved.", "The crystal has an inversion, which with time reversal keeps every level twofold, so no band's spins are split.", "Coordinates of k are in the reciprocal axes of the conventional cell.", "The remaining notes are on the crystal's structure and ground state.", "The gap in r²SCAN+rVV10 is typically 20 to 30% too narrow, by our tests."], "caution": "The crystal's structure or ground state is in some doubt; see the notes after the results.", "structure": {"cell": {"a": 6.168, "b": 3.635, "c": 10.685, "beta": 101.45}, "sites": [["Li", "2e", 0.0472, 0.25, 0.1538], ["Sc", "2e", 0.547, 0.25, 0.1496], ["Ge", "2e", 0.3631, 0.25, 0.5681], ["S", "2e", 0.2383, 0.25, 0.947], ["S", "2e", 0.6601, 0.25, 0.7517], ["S", "2e", 0.8373, 0.25, 0.3567]], "relaxed_in": "r²SCAN+rVV10", "starting_structure": "a calculated one from the Open Quantum Materials Database"}, "values": {"r²SCAN_gap_without_the_coupling_eV": 1.33, "r²SCAN_gap_with_the_coupling_eV": 1.32, "valence_top_at": "near k = (0, 0.08, 0)", "conduction_bottom_at": "zone-boundary point k = (0.5, 0, −0.5)", "valence_spin_splitting_meV": 0, "valence_spin_splitting_coefficient_α_eV_Å": 0, "conduction_spin_splitting_meV": 0, "conduction_spin_splitting_coefficient_α_eV_Å": 0}, "ground_state": {"method": "r²SCAN+rVV10", "program": "dft", "energy_above_hull_meV_per_atom": 37, "magnetic_order": "none"}, "notes_on_the_results": {"notes": ["Without the coupling, neither edge is a threefold level that lies clear of the other bands, so no split-off energy is given.", "The remaining notes are on the crystal's structure and ground state.", "The crystal's relaxation moved far from the starting structure."]}, "run_times": {"this_property": ["r²SCAN single point, 2 runs (12 atoms): 7 s (48 k-points) and 14 s (180 k-points) on 4 vCPUs (Intel Xeon).", "r²SCAN single point with band energies (12 atoms, 48 k-points, bands at 93 k-points): 6 s on 16 vCPUs (AMD EPYC).", "r²SCAN single point with band energies, 2 runs (12 atoms, 48 k-points): 9 s (bands at 15 k-points) and 10 s (bands at 45 k-points) on 4 vCPUs (Intel Xeon).", "r²SCAN+SOC single point with band energies (12 atoms, 48 k-points, with a search for the band edges over many further k-points): 7 s on 16 vCPUs (AMD EPYC).", "Together these used 6.1 vCPU-minutes."]}}